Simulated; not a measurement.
{"material": "Pnma GeSe(100) on Pmn2₁ Cu₂ZnSiS₄(010)", "family": "junctions of semiconductors and insulators", "design": {"substrate": "Cu2ZnSiS4", "film": "GeSe", "fit": 1}, "method": "One abrupt interface between two stoichiometric slabs in vacuum, at 0 K, with the film strained to the substrate. Indices are on the axes of each space group's standard setting. Each crystal was relaxed beforehand in r²SCAN+rVV10 in VASP. The learned potential PET-MAD ranked its faces and endings, and with D3 chose the arrangement, and but for magnetic metals and some other magnets set the film's thinning and inner displacements and each slab's far face, which DFT holds as they are. r²SCAN+rVV10 in our DFT code (PAW, 480 eV, dipole correction) relaxed up to 6 Å on each side of the interface, and the same atoms of each slab alone, for up to three pairs of endings. The values are those of the pair with the highest work of separation less the cost of its two cuts, which is the potential's less what the bare slabs gain in DFT. Band edges are those of the unstrained bulk crystals in HSE06, plus any spin–orbit shift from r²SCAN in VASP, lined up by the atoms' potentials in each slab's middle, and followed to the interface along any field there.", "check_against_measurements": {"summary": "The valence offsets were compared with published measurements on 103 pairs, whatever face was measured, and the conduction offsets on 40, many of them derived from measured gaps. They were 0.91 and 0.93 eV off (root mean square). Half of the valence offsets were within 0.38 eV, but 19 missed by over 1 eV, and the worst by 3.9 eV. Sorted afterwards, those with a face that is said to be made neutral by a partly filled plane, or with a warning of a field, did no better than predicting no change, and those with a gap of over 6 eV were about 1.2 eV off. The work and the dipole are unchecked. About a fifth of the library was added after this comparison: most of its magnets, ordered alloys and semimetals, every crystal of over 24 atoms, and those with Pr, Nd or a noble gas.", "properties": {"valence offset": {"bar": "missed, with a mean error in a change of 0.92 eV, against a bar of 0.35 and 1.76 for predicting no change", "least_change_taken_as_resolved": "0.95 eV"}, "conduction offset": {"bar": "missed, with a mean error in a change of 0.70 eV, against a bar of 0.35 and 1.42 for predicting no change", "least_change_taken_as_resolved": "0.95 eV"}}}, "warnings": ["Nothing tests how far the two crystals would react in time, or whether this interface could be grown. Other faces, endings or oxygen contents can give very different values."], "caution": "Some of these results are doubtful; see the notes after them.", "substrate": {"formula": "Cu2ZnSiS4", "space_group": "Pmn2_1", "lattice_lengths_A": [7.283, 6.384, 6.099], "face": "(010)", "cells_in_the_ending": 1, "outer_planes_before_relaxing": "Cu₂S₂, ZnSiS₂ at 1.1 Å", "on_the_relaxed_bare_face": "each element's outermost atom lies at a depth of 0.0 Å for S, 0.7 Å for Cu, 1.1 Å for Si and 1.2 Å for Zn", "hse06_gap_eV": 2.7, "r2scan_rvv10_gap_without_spin_orbit_coupling_eV": 1.81, "spin_orbit_coupling_included": true, "bare_ionisation_energy_eV": 5.81, "bare_electron_affinity_eV": 3.11}, "film": {"formula": "GeSe", "space_group": "Pnma", "lattice_lengths_A": [10.904, 3.785, 4.571], "face": "(100)", "cells_in_the_ending": 1, "outer_planes_before_relaxing": "GeSe, GeSe at 2.6 Å", "on_the_relaxed_bare_face": "each element's outermost atom lies at a depth of 0.0 Å for Ge and 0.2 Å for Se", "note": "The lattice lengths are the unstrained crystal's, and the bare levels the strained film's.", "hse06_gap_eV": 1.33, "r2scan_rvv10_gap_without_spin_orbit_coupling_eV": 1.04, "spin_orbit_coupling_included": true, "bare_ionisation_energy_eV": 5.0, "bare_electron_affinity_eV": 3.67}, "fit": "5 cells of GeSe(100) on 2 of Cu₂ZnSiS₄(010), with [011] along [001], in 88.8 Å² and 196 atoms; the film is strained by +2.9% and −0.2% in the plane and −0.6% along its normal", "values": {"valence_offset_eV": 0.49, "conduction_offset_eV": -0.87, "work_of_separation_J_per_m2": 0.34, "shortest_distance_across_A": 2.44, "interface_dipole_eV": -0.31, "alignment": "straddling (type I), with the lower conduction edge in GeSe and the higher valence edge in GeSe"}, "standard_errors": {}, "definitions": {"valence_offset_eV": "The film's valence edge less the substrate's.", "conduction_offset_eV": "The film's conduction edge less the substrate's.", "work_of_separation_J_per_m2": "The energy to part the interface into two relaxed slabs, with the film still strained.", "shortest_distance_across_A": "The shortest distance between an atom of the substrate and one of the film.", "interface_dipole_eV": "How far joining raises the film's levels against the substrate's, from where a common vacuum level puts them."}, "search": ["the learned potential PET-MAD, with D3's dispersion, relaxed 32 placings, and has a work of separation of 0.35 J/m² for this one", "Cu₂ZnSiS₄ ends, before relaxing and in one cell of its face, in Cu₂S₂, ZnSiS₂ at 1.1 Å", "GeSe ends, before relaxing and in one cell of its face, in GeSe, GeSe at 2.6 Å"], "other_endings": [], "bonding": "shortest distance across 2.44 Å (Ge–Cu, the film's atom first); contacts within 1.17 times their covalent radii and 0.7 Å of both atoms' shortest: Ge–Cu 1.1 per nm² at 2.44 Å, Se–Cu 1.1 per nm² at 2.71 Å", "structure": {"cell_A": [[6.099, 0.0, 0.0], [0.0, 14.566, 0.0], [0.0, 0.0, 57.6]], "symbols": "S S Cu Cu S Si Zn S S Zn Si S Cu Cu S S S S Cu Cu S Si Zn S S Zn Si S Cu Cu S S S S Cu Cu S Si Zn S S Zn Si S Cu Cu S S S S Cu Cu S Si Zn S S Zn Si S Cu Cu S S S S Cu Cu S Si Zn S S Zn Si S Cu Cu S S S S Cu Cu S Si Zn S S Zn Si S Cu Cu S S Ge Se Se Ge Ge Se Se Ge Ge Se Se Ge Ge Se Se Ge Ge Se Se Ge Ge Se Se Ge Ge Se Se Ge Ge Se Se Ge Ge Se Se Ge Ge Se Se Ge Ge Se Se Ge Ge Se Se Ge Ge Se Se Ge Ge Se Se Ge Ge Se Se Ge Ge Se Se Ge Ge Se Se Ge Ge Se Se Ge Ge Se Se Ge Ge Se Se Ge Ge Se Se Ge Ge Se Se Ge Ge Se Se Ge Ge Se Se Ge Ge Se Se Ge", "substrate_atoms": 96, "positions_from_the_learned_potential_A": [[0.71, 1.73, 6.61], [0.71, 5.56, 6.61], [2.79, 1.82, 7.3], [2.79, 5.46, 7.31], [4.01, 14.57, 7.63], [0.08, 0.0, 7.7], [0.13, 3.65, 7.84], [3.85, 3.64, 7.98], [0.76, 0.0, 9.75], [3.09, 0.0, 9.79], [3.1, 3.64, 9.98], [0.96, 3.64, 10.02], [6.09, 1.79, 10.93], [6.09, 5.5, 10.93], [3.83, 1.9, 10.99], [3.83, 5.39, 10.99], [0.77, 1.73, 13.09], [0.77, 5.55, 13.09], [3.03, 1.84, 13.14], [3.03, 5.44, 13.14], [4.0, 0.0, 14.08], [0.05, 0.0, 14.14], [0.04, 3.64, 14.26], [3.8, 3.64, 14.31], [0.75, 0.0, 16.15], [3.09, 0.0, 16.2], [3.09, 3.64, 16.32], [0.95, 3.64, 16.38], [6.08, 1.8, 17.32], [6.08, 5.48, 17.32], [3.82, 1.91, 17.37], [3.82, 5.37, 17.37], [0.75, 1.73, 19.5], [0.75, 5.53, 19.49], [3.02, 1.81, 19.51], [3.01, 5.43, 19.5], [4.0, 0.0, 20.47], [0.04, 0.01, 20.57], [0.02, 3.63, 20.7], [3.78, 3.63, 20.64], [0.78, 0.03, 22.6], [3.12, 0.05, 22.61], [3.11, 3.64, 22.67], [0.95, 3.54, 22.85], [6.04, 1.74, 23.92], [5.9, 5.39, 23.19], [3.8, 1.96, 23.75], [3.76, 5.4, 23.68], [0.71, 9.01, 6.61], [0.71, 12.85, 6.61], [2.79, 9.1, 7.3], [2.79, 12.74, 7.31], [4.01, 7.28, 7.63], [0.08, 7.29, 7.7], [0.13, 10.93, 7.84], [3.85, 10.92, 7.98], [0.76, 7.29, 9.75], [3.09, 7.28, 9.79], [3.1, 10.93, 9.98], [0.96, 10.93, 10.02], [6.09, 9.07, 10.93], [6.09, 12.78, 10.93], [3.83, 9.18, 10.99], [3.83, 12.67, 10.99], [0.77, 9.01, 13.09], [0.77, 12.84, 13.09], [3.03, 9.12, 13.14], [3.03, 12.73, 13.14], [4.0, 7.28, 14.08], [0.05, 7.28, 14.14], [0.04, 10.92, 14.26], [3.8, 10.92, 14.31], [0.75, 7.28, 16.15], [3.09, 7.28, 16.2], [3.09, 10.92, 16.32], [0.95, 10.92, 16.38], [6.08, 9.08, 17.32], [6.08, 12.76, 17.32], [3.82, 9.2, 17.37], [3.82, 12.65, 17.37], [0.76, 9.02, 19.48], [0.76, 12.86, 19.5], [3.01, 9.12, 19.5], [3.03, 12.75, 19.51], [3.99, 7.28, 20.39], [0.02, 7.28, 20.5], [0.03, 10.94, 20.65], [3.8, 10.92, 20.61], [0.75, 7.28, 22.52], [3.1, 7.29, 22.51], [3.12, 10.91, 22.64], [0.97, 10.98, 22.78], [5.93, 9.16, 23.3], [6.05, 12.79, 23.67], [3.77, 9.17, 23.69], [3.82, 12.64, 23.67], [3.31, 1.06, 50.99], [3.4, 13.09, 50.75], [2.81, 1.42, 48.53], [0.27, 1.05, 48.29], [4.29, 0.33, 45.52], [1.77, 14.51, 45.23], [1.16, 2.86, 43.04], [1.25, 0.34, 42.75], [3.37, 1.07, 40.11], [3.45, 13.11, 39.82], [2.84, 1.46, 37.63], [0.31, 1.07, 37.33], [4.29, 0.33, 34.69], [1.77, 14.51, 34.4], [1.16, 2.86, 32.2], [1.25, 0.34, 31.91], [3.31, 1.04, 29.26], [3.38, 13.08, 29.1], [2.83, 1.34, 26.8], [0.42, 1.04, 26.24], [5.75, 3.98, 50.99], [5.84, 1.43, 50.75], [5.25, 4.34, 48.53], [2.71, 3.96, 48.29], [0.63, 3.25, 45.52], [4.21, 2.86, 45.23], [3.6, 5.78, 43.04], [3.69, 3.25, 42.75], [5.8, 3.99, 40.11], [5.89, 1.46, 39.82], [5.28, 4.37, 37.63], [2.75, 3.98, 37.33], [0.63, 3.25, 34.69], [4.21, 2.86, 34.4], [3.6, 5.78, 32.2], [3.69, 3.25, 31.91], [5.76, 3.93, 29.08], [5.84, 1.39, 28.68], [5.26, 4.36, 26.64], [2.71, 3.92, 26.47], [4.53, 9.8, 50.99], [4.62, 7.26, 50.75], [4.03, 10.16, 48.53], [1.49, 9.79, 48.29], [5.51, 9.07, 45.52], [2.99, 8.69, 45.23], [2.38, 11.6, 43.04], [2.47, 9.08, 42.75], [4.59, 9.81, 40.11], [4.67, 7.29, 39.82], [4.06, 10.2, 37.63], [1.53, 9.81, 37.33], [5.51, 9.07, 34.69], [2.99, 8.69, 34.4], [2.38, 11.6, 32.2], [2.47, 9.08, 31.91], [4.5, 9.79, 29.23], [4.66, 7.25, 28.9], [3.96, 10.22, 26.8], [1.48, 9.75, 26.38], [2.09, 6.89, 50.99], [2.19, 4.35, 50.75], [1.59, 7.25, 48.53], [5.15, 6.87, 48.29], [3.07, 6.16, 45.52], [0.55, 5.77, 45.23], [6.04, 8.69, 43.04], [0.03, 6.16, 42.75], [2.15, 6.9, 40.11], [2.23, 4.37, 39.82], [1.62, 7.28, 37.63], [5.19, 6.89, 37.33], [3.07, 6.16, 34.69], [0.55, 5.77, 34.4], [6.04, 8.69, 32.2], [0.03, 6.16, 31.91], [2.11, 6.87, 29.11], [2.2, 4.33, 28.92], [1.62, 7.22, 26.62], [5.16, 6.9, 26.43], [0.87, 12.72, 50.99], [0.97, 10.17, 50.75], [0.37, 13.08, 48.53], [3.93, 12.7, 48.29], [1.85, 11.99, 45.52], [5.43, 11.6, 45.23], [4.82, 14.52, 43.04], [4.91, 11.99, 42.75], [0.93, 12.73, 40.11], [1.01, 10.2, 39.82], [0.4, 13.11, 37.63], [3.97, 12.72, 37.33], [1.85, 11.99, 34.69], [5.43, 11.6, 34.4], [4.82, 14.52, 32.2], [4.91, 11.99, 31.91], [0.82, 12.71, 28.98], [0.92, 10.18, 28.84], [0.35, 13.1, 26.36], [3.76, 12.78, 26.6]], "relaxed_positions_A": [[0.71, 1.73, 6.61], [0.71, 5.56, 6.61], [2.79, 1.82, 7.3], [2.79, 5.46, 7.31], [4.01, 14.57, 7.63], [0.08, 0.0, 7.7], [0.13, 3.65, 7.84], [3.85, 3.64, 7.98], [0.76, 0.0, 9.75], [3.09, 0.0, 9.79], [3.1, 3.64, 9.98], [0.96, 3.64, 10.02], [6.09, 1.79, 10.93], [6.09, 5.5, 10.93], [3.83, 1.9, 10.99], [3.83, 5.39, 10.99], [0.77, 1.73, 13.09], [0.77, 5.55, 13.09], [3.03, 1.84, 13.14], [3.03, 5.44, 13.14], [4.0, 0.0, 14.08], [0.05, 0.0, 14.14], [0.04, 3.64, 14.26], [3.8, 3.64, 14.31], [0.75, 0.0, 16.15], [3.09, 0.0, 16.2], [3.09, 3.64, 16.32], [0.95, 3.64, 16.38], [6.08, 1.8, 17.32], [6.08, 5.48, 17.32], [3.82, 1.91, 17.37], [3.82, 5.37, 17.37], [0.75, 1.73, 19.5], [0.75, 5.52, 19.49], [3.01, 1.82, 19.51], [3.01, 5.43, 19.5], [3.99, 0.0, 20.47], [0.03, 0.01, 20.57], [0.01, 3.62, 20.71], [3.77, 3.64, 20.65], [0.76, 0.02, 22.6], [3.11, 0.04, 22.6], [3.11, 3.64, 22.69], [0.94, 3.53, 22.86], [6.04, 1.73, 23.94], [5.91, 5.38, 23.21], [3.8, 1.94, 23.75], [3.76, 5.4, 23.7], [0.71, 9.01, 6.61], [0.71, 12.85, 6.61], [2.79, 9.1, 7.3], [2.79, 12.74, 7.31], [4.01, 7.28, 7.63], [0.08, 7.29, 7.7], [0.13, 10.93, 7.84], [3.85, 10.92, 7.98], [0.76, 7.29, 9.75], [3.09, 7.28, 9.79], [3.1, 10.93, 9.98], [0.96, 10.93, 10.02], [6.09, 9.07, 10.93], [6.09, 12.78, 10.93], [3.83, 9.18, 10.99], [3.83, 12.67, 10.99], [0.77, 9.01, 13.09], [0.77, 12.84, 13.09], [3.03, 9.12, 13.14], [3.03, 12.73, 13.14], [4.0, 7.28, 14.08], [0.05, 7.28, 14.14], [0.04, 10.92, 14.26], [3.8, 10.92, 14.31], [0.75, 7.28, 16.15], [3.09, 7.28, 16.2], [3.09, 10.92, 16.32], [0.95, 10.92, 16.38], [6.08, 9.08, 17.32], [6.08, 12.76, 17.32], [3.82, 9.2, 17.37], [3.82, 12.65, 17.37], [0.76, 9.02, 19.48], [0.76, 12.85, 19.5], [3.01, 9.12, 19.5], [3.02, 12.75, 19.51], [3.99, 7.28, 20.39], [0.02, 7.28, 20.49], [0.02, 10.94, 20.65], [3.79, 10.92, 20.63], [0.75, 7.27, 22.52], [3.1, 7.29, 22.52], [3.12, 10.91, 22.66], [0.96, 10.98, 22.79], [5.92, 9.15, 23.26], [6.04, 12.78, 23.7], [3.76, 9.17, 23.7], [3.8, 12.64, 23.69], [3.28, 1.02, 50.95], [3.38, 13.05, 50.71], [2.78, 1.38, 48.5], [0.24, 1.01, 48.26], [4.27, 0.29, 45.49], [1.74, 14.47, 45.2], [1.14, 2.82, 43.0], [1.22, 0.3, 42.72], [3.34, 1.03, 40.07], [3.43, 13.07, 39.78], [2.82, 1.42, 37.59], [0.29, 1.03, 37.3], [4.27, 0.29, 34.65], [1.74, 14.47, 34.36], [1.14, 2.82, 32.17], [1.22, 0.3, 31.88], [3.34, 1.05, 29.28], [3.39, 13.07, 29.11], [2.84, 1.36, 26.81], [0.42, 1.05, 26.24], [5.72, 3.94, 50.95], [5.82, 1.39, 50.71], [5.22, 4.3, 48.5], [2.68, 3.92, 48.26], [0.61, 3.21, 45.49], [4.18, 2.82, 45.2], [3.57, 5.74, 43.0], [3.66, 3.21, 42.72], [5.78, 3.95, 40.07], [5.87, 1.42, 39.78], [5.25, 4.33, 37.59], [2.73, 3.94, 37.3], [0.61, 3.21, 34.65], [4.18, 2.82, 34.36], [3.57, 5.74, 32.17], [3.66, 3.21, 31.88], [5.76, 3.94, 29.1], [5.84, 1.41, 28.68], [5.24, 4.37, 26.65], [2.71, 3.92, 26.47], [4.5, 9.76, 50.95], [4.6, 7.22, 50.71], [4.0, 10.12, 48.5], [1.46, 9.75, 48.26], [5.49, 9.03, 45.49], [2.96, 8.65, 45.2], [2.36, 11.56, 43.0], [2.44, 9.04, 42.72], [4.56, 9.77, 40.07], [4.65, 7.25, 39.78], [4.04, 10.16, 37.59], [1.51, 9.77, 37.3], [5.49, 9.03, 34.65], [2.96, 8.65, 34.36], [2.36, 11.56, 32.17], [2.44, 9.04, 31.88], [4.52, 9.81, 29.25], [4.65, 7.26, 28.9], [3.99, 10.24, 26.8], [1.5, 9.77, 26.4], [2.06, 6.85, 50.95], [2.16, 4.31, 50.71], [1.56, 7.21, 48.5], [5.12, 6.83, 48.26], [3.05, 6.12, 45.49], [0.52, 5.73, 45.2], [6.01, 8.65, 43.0], [0.0, 6.12, 42.72], [2.12, 6.86, 40.07], [2.21, 4.33, 39.78], [1.6, 7.24, 37.59], [5.17, 6.85, 37.3], [3.05, 6.12, 34.65], [0.52, 5.73, 34.36], [6.01, 8.65, 32.17], [0.0, 6.12, 31.88], [2.12, 6.88, 29.1], [2.2, 4.34, 28.93], [1.62, 7.22, 26.61], [5.16, 6.92, 26.43], [0.84, 12.68, 50.95], [0.94, 10.13, 50.71], [0.34, 13.04, 48.5], [3.9, 12.66, 48.26], [1.83, 11.95, 45.49], [5.4, 11.56, 45.2], [4.79, 14.48, 43.0], [4.88, 11.95, 42.72], [0.9, 12.69, 40.07], [0.99, 10.16, 39.78], [0.38, 13.07, 37.59], [3.95, 12.68, 37.3], [1.83, 11.95, 34.65], [5.4, 11.56, 34.36], [4.79, 14.48, 32.17], [4.88, 11.95, 31.88], [0.85, 12.72, 28.99], [0.94, 10.19, 28.86], [0.35, 13.09, 26.36], [3.79, 12.79, 26.6]], "largest_force_eV_per_A": 0.019}, "notes_on_the_results": {"warnings": ["The calculated cell of GeSe differs in shape from its measured one by over 5%, so the fit and the strains may not be the real crystal's."]}, "run_times": ["structure search with the learned potential PET-MAD and D3 (196 atoms): 294 s on 16 vCPUs (AMD EPYC).", "r²SCAN+rVV10 potentials and edges of a bulk crystal in our DFT code, 2 runs (8 to 16 atoms): 7 to 27 s each on 16 vCPUs (AMD EPYC).", "HSE06 band edges of a bulk crystal in our DFT code, 2 runs (8 to 16 atoms): 10 to 15 s each on 16 vCPUs (AMD EPYC).", "r²SCAN+rVV10 relaxation of a slab in our DFT code, 3 runs (96 to 196 atoms): 107 to 701 s each on 16 vCPUs (AMD EPYC).", "r²SCAN+rVV10 single point of a slab in our DFT code, 3 runs (96 to 196 atoms): 66 to 381 s each on 16 vCPUs (AMD EPYC, Intel Xeon)."]}